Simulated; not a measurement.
{"formula": "YGa3(BO3)4", "space_group": "R32", "property": "orbital make-up of the electronic states", "method": {"name": "r²SCAN, with Löwdin's projections of the states", "program": "our DFT code", "known_error": "In our tests on 61 crystals, our DFT code and VASP agreed within 0.05 eV on a centre and 1 point on a share nine times in ten, but another choice of orbitals often changes a share by 10 to 60% of itself, and typically moves a centre by 0.1 eV, or by 0.3 for an early metal's d and 0.7 for a metal's p."}, "notes": ["Our DFT code projects the states on free atoms' orbitals, made orthogonal by Löwdin's method, and our own script averages over energy, so counts and shares are approximate.", "A shell's centre is the mean energy of the middle 80% of its filled states, over all its element's atoms, and its marks are the means around their 10% and 90% points. Its count includes its share of the bonds, so a formally empty shell has one too.", "What a shell has below the lowest energy that is counted, as in the 2s bands of N, O and F, is left out, so its count can be short.", "Energies are from the valence-band top, and states are counted down to −12 eV, or −17 for Ga 4s. A shell may have gaps between its marks, so its centre is a mean and needn't be a level. Weight in a distant band can pull a mark far out, and the centre too.", "The shares of the highest filled and the lowest empty state are means over any states that are degenerate with them. Those within 0.3 eV can differ, since a flatter band nearby can outweigh that state.", "The rest of the states lies in shells that aren't named, such as most elements' outer s, or in no orbital, as between the atoms. At the lowest empty state it is so large that the named shells are a poor description. Most metals' empty p shells aren't projected on, so their neighbours' counts and shares take in part of that weight.", "The d shell of Y is wide enough to take in part of the neighbours' states, so its weight in the filled states can be too high.", "The remaining notes are on the crystal's structure and ground state.", "The gap in r²SCAN is typically 20 to 30% too narrow, by our tests."], "structure": {"cell": {"a": 9.45, "c": 7.433}, "sites": [["Y", "3a", 0, 0, 0], ["Ga", "9d", 0.5511, 0, 0], ["B", "3b", 0, 0, 0.5], ["B", "9e", 0.4465, 0, 0.5], ["O", "9e", 0.5919, 0, 0.5], ["O", "9e", 0.8543, 0, 0.5], ["O", "18f", 0.0272, 0.2123, 0.1832]], "relaxed_in": "r²SCAN", "starting_structure": "a calculated one from the Materials Project"}, "values": {"filled_shells": {"Y 4d": {"electrons_per_atom": 1.0, "centre_eV": -3.12, "lower_mark_eV": -6.0, "upper_mark_eV": -1.2}, "Ga 4s": {"electrons_per_atom": 0.5, "centre_eV": -6.62, "lower_mark_eV": -8.0, "upper_mark_eV": -3.0}, "Ga 4p": {"electrons_per_atom": 0.8, "centre_eV": -4.47, "lower_mark_eV": -6.8, "upper_mark_eV": -1.8}, "B 2p": {"electrons_per_atom": 1.0, "centre_eV": -4.56, "lower_mark_eV": -6.5, "upper_mark_eV": -2.4}, "O 2p": {"electrons_per_atom": 4.9, "centre_eV": -2.9, "lower_mark_eV": -6.5, "upper_mark_eV": -0.7}}, "shares_within_0.3_eV_of_the_valence_band_top_percent": {"O 2p": 96, "B 2p": 1, "Y 4d": 1, "Ga 4p": 1, "the rest": 2}, "shares_within_0.3_eV_of_the_conduction_band_bottom_percent": {"Y 4d": 35, "Ga 4s": 21, "B 2p": 16, "O 2p": 6, "Ga 4p": 1, "the rest": 21}, "shares_of_the_highest_filled_state_percent": {"O 2p": 97, "Y 4d": 1, "the rest": 2}, "shares_of_the_lowest_empty_state_percent": {"Ga 4s": 35, "O 2p": 3, "the rest": 61}}, "ground_state": {"method": "r²SCAN", "program": "our DFT code", "energy_above_hull_meV_per_atom": 5, "magnetic_order": "none"}, "run_times": {"this_property": ["Our DFT code, r²SCAN single point with density of states (20 atoms, 5×5×5 k-mesh, 10×10×10 k-mesh for the density of states): 26 s on 16 vCPUs (AMD EPYC)."]}}